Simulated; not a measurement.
{"title": "Al(CH₃)₂* → AlCH₃* + CH₃*, at the two atoms of one dimer (Ge–Al(CH₃)₂ and Ge–CH₃) on Si(001)-2×1, with its top layer of Ge", "sort": "decomposition of an adsorbed fragment", "process": "epitaxy on Si from the vapour, or its doping, pretreatment or contamination", "equation": "Al(CH₃)₂* → AlCH₃* + CH₃*", "surface": "Si(001)-2×1, with its top layer of Ge: rows of dimers, eight to a cell. It is clean but for the reacting site. The site is the two atoms of one dimer (Ge and Ge), of which the first bears Al(CH₃)₂ and the second CH₃. In the equation, * marks a group on the surface.", "series": [{"series": "decomposition of an adsorbed fragment, as the reaction changes (crystal: Si; face: (001)-2×1; cover of the other sites: none; site: the two atoms of one dimer; other atom's group: CH₃; top layers: with its top layer of Ge)", "what_changes": "the reaction", "here": "Al(CH₃)₂* → AlCH₃* + CH₃*, at the two atoms of one dimer (Ge–Al(CH₃)₂ and Ge–CH₃)"}, {"series": "decomposition of an adsorbed fragment, as the top layers change (reaction: Al(CH₃)₂* → AlCH₃* + CH₃*; crystal: Si; face: (001)-2×1; cover of the other sites: none; site: the two atoms of one dimer; other atom's group: CH₃)", "what_changes": "the top layers", "here": "with its top layer of Ge, at the two atoms of one dimer (Ge–Al(CH₃)₂ and Ge–CH₃)"}], "method": {"slab": "The slab has 7 atomic layers, and was built at the bulk's r²SCAN+rVV10 lattice constants. Its lowest two layers are held, as is the underside's ending of H. The top's reconstruction and cover were chosen, and weren't tested against others. For this record DFT relaxed all but the 64 held atoms of the slab's 157 (AlGe₁₆Si₉₆C₃H₄₁), in a periodic cell of 15.37 by 15.37 Å at 90° (2.36 nm²) that is 27.5 Å high. Any DFT that went into making the slab beforehand, as for its lattice constants, was done in our DFT code, another plane-wave PAW code.", "dft": "Plane-wave PAW DFT in VASP 6.6.1, with a cutoff of 500 eV, the single k-point (0.25, 0.25), Gaussian smearing of 0.02 eV and a dipole correction. The PAW datasets are VASP's Al, C_GW_new, Ge_d, H_GW and Si, whose projectors are applied in real space on slabs. Structures were converged on r²SCAN+rVV10's own forces, to 0.03 eV/Å unless a doubt says otherwise, by our optimiser, in which a learned potential only chooses the next point. Each energy is then a single point from a fresh start, with its total moment held at a whole number. Where a closed shell on a slab had orbitals that polarise easily, or a narrow gap, a start with opposed moments was tried too, and a triplet if that won, if the gap was narrow or, in r²SCAN+rVV10, if one atom had filled and empty levels close together. A molecule with a small gap was tried at other total moments. Other methods began from r²SCAN+rVV10's moments, and on a slab kept an open shell's total. The lowest state is given, and that search can miss a lower one. The values in HSE06-D3(BJ), rev-vdW-DF2 and RPBE are such single points on r²SCAN+rVV10's structures, and not those methods' own minima or saddles. RPBE has no dispersion term, so can put a state that dispersion binds, as it does a large adsorbed molecule, far too high. Short launches in RPBE start each run, seed its spins, and print the charges of r²SCAN+rVV10's orbitals, which they then hold still. Their energies and forces, of which VASP can warn, aren't used.", "search": "Paths were searched with the potential PET-MAD (PET-MAD-S 1.6, learned from r²SCAN without spin), with D3(BJ) added. From 13 choices of reacting atoms it relaxed 112 poses with the bonds half made, tried to climb from 16 of them to saddles, and drove the bonds from 10 other starts, and found 12 paths, repeats included. The choices were of these sorts: the group's CH₃ moves to a surface Ge atom that is two bonds from its site, and its Al atom bonds to a surface Ge atom that is bonded to its site; the group's CH₃ moves to a surface Ge atom that is two bonds from its site, and its Al atom bonds to a surface Ge atom that is two bonds from its site; the group's CH₃ moves to a surface Ge atom that is two bonds from its site, and its Al atom bonds to a surface Ge atom that is three or more bonds from its site; the group's CH₃ moves to a surface Ge atom that is three or more bonds from its site, and its Al atom bonds to a surface Ge atom that is bonded to its site; the group's CH₃ moves to a surface Ge atom that is three or more bonds from its site, and its Al atom bonds to a surface Ge atom that is two bonds from its site; the group's CH₃ moves to a surface Ge atom that is three or more bonds from its site, and its Al atom bonds to a surface Ge atom that is three or more bonds from its site. 4 of the lowest paths were then tried in DFT. The record gives one that runs downhill from the gas if there is one, and otherwise the lowest, preferring those without side reactions. Each saddle has a negative curvature in DFT, and was followed down on both sides. A lower path, or another reaction altogether, may exist.", "zero_point_terms": "They are harmonic, from the vibrations of 18 atoms at and around the reacting bonds, with all the others held. Each is for r²SCAN+rVV10's own states, and needn't suit a method whose value is between others. DFT's are from central differences of 0.03 Å, which soften the turning of an X–H, so that a free H₂'s or HF's reads up to about 200i cm⁻¹. "}, "known_errors": ["This sort of step missed our check against measurements. Against a barrier that we estimated from the measured lifetime of SiH₃ on Si(001) and an assumed prefactor, with zero-point terms added and the lowest of our mechanisms, r²SCAN+rVV10 was 0.34 eV too low (36% of its size). On the same structures the error was 0.34 eV (37%) in HSE06-D3(BJ), 0.53 eV (56%) in rev-vdW-DF2, 0.40 eV (43%) in RPBE. These checks, and any counts of repeated searches, are from calculations in our DFT code, another code. On our DFT code's structures for 81 cases, VASP's barriers and energies differed from that code's by a mean 0.016 eV in r²SCAN+rVV10 (1.4% of their mean size), by 0.009 eV or less in HSE06-D3(BJ) and RPBE (under 1%), and by 0.031 eV in rev-vdW-DF2 (3%). In the 38 quickest of 64 cases that were repeated whole, r²SCAN+rVV10's values differed by a median 0.013 eV (1%). But three of those searches ended with another path or site, and had values up to fourfold, or 1.5 eV, apart.", "In 94 random steps of this kind, a second search with two to four times the tries found a path more than 0.1 eV lower, or one with no barrier, in 6, where barriers averaged 1.0 eV. Six slower ones hadn't ended, and neither search can find a mechanism that wasn't among its routes.", "In our DFT code, a finer k-mesh moved barriers and reaction energies by under 0.01 eV on average (under 1%), and by 0.17 eV at most.", "Energies are electronic ones, extrapolated to no smearing, with no zero-point, thermal or entropy terms and no spin–orbit coupling. They hold for this slab and coverage, and the slab's size wasn't varied for this case."], "doubts": ["Some of these results are doubtful; see the notes after them."], "reacting_bonds": {"site_and_mechanism": "the group's CH₃ moves to a surface Ge atom that is three or more bonds from its site, and its Al atom bonds to a surface Ge atom that is two bonds from its site", "bonds_to_form": ["C150–Ge10", "Al149–Ge7"], "bonds_to_break": ["Al149–C150"]}, "outcome": "One saddle was found on the path.", "values": [{"quantity": "barrier", "definition": "The energy of the saddle less that of the surface before the step.", "eV": {"r²SCAN+rVV10": 0.4, "HSE06-D3(BJ)": 0.39, "rev-vdW-DF2": 0.4, "RPBE": 0.56}, "agreement": "The slab's 3 methods with dispersion span 0.01 eV, or 3% of r²SCAN+rVV10's value.", "zero_point_term_to_add_eV": {"r²SCAN+rVV10": -0.01}}, {"quantity": "reverse barrier", "definition": "The energy of the saddle less that of the path's end.", "eV": {"r²SCAN+rVV10": 0.55, "HSE06-D3(BJ)": 0.53, "rev-vdW-DF2": 0.45, "RPBE": 0.47}, "agreement": "The slab's 3 methods with dispersion span 0.10 eV, or 18% of r²SCAN+rVV10's value.", "zero_point_term_to_add_eV": {"r²SCAN+rVV10": -0.07}}, {"quantity": "reaction energy", "definition": "The energy of the path's end less that of the surface before the step. It's negative where the step releases energy. The product is the minimum in which this path ends, and may not be the lowest.", "eV": {"r²SCAN+rVV10": -0.15, "HSE06-D3(BJ)": -0.13, "rev-vdW-DF2": -0.05, "RPBE": 0.09}, "agreement": "The slab's 3 methods with dispersion agree on the sign, and span 0.10 eV, or 67% of r²SCAN+rVV10's value. RPBE, without dispersion, has the opposite sign to r²SCAN+rVV10.", "zero_point_term_to_add_eV": {"r²SCAN+rVV10": 0.05}}, {"quantity": "reaction energy to the lowest product found", "definition": "The same equation's energy, to the lowest product of a separate search over sites and conformers, which was built by rule and relaxed by DFT. No path to that product was calculated. This case's series take this value. Its route or site, before it relaxed: the group's Al atom bridges to a Ge atom of the next dimer along the row, and what it loses takes that dimer's other atom. In it Ge15 is bonded to Si31, Si27, Al149 and Ge16; Ge16 is bonded to C150, Si28, Si32 and Ge15; Al149 is bonded to C154, Ge11, Ge15 and Si27; C150 is bonded to H153, H152, H151 and Ge16.", "eV": {"r²SCAN+rVV10": -0.64, "HSE06-D3(BJ)": -0.67, "rev-vdW-DF2": -0.51, "RPBE": -0.39}, "agreement": "The slab's 3 methods with dispersion agree on the sign, and span 0.16 eV, or 25% of r²SCAN+rVV10's value. RPBE, without dispersion, has the same sign as r²SCAN+rVV10."}], "rate_constants": {"about": "log₁₀ of rates in s⁻¹ over one saddle at one site, by harmonic transition-state theory. Each takes its method's energies, and r²SCAN+rVV10's quantum vibrations of the atoms that the zero-point terms cover, with those under 50 cm⁻¹ raised to that. The spread is that of the methods with dispersion. It isn't the whole error, since tunnelling, other paths, anharmonic motion and the other atoms' entropy are left out. None is given where a barrier is too low for the theory, or from a molecule that the method binds by under 3kT. They haven't been checked against measurements, and aren't rates of growth or etching.", "tables": [{"of": "From the surface before the step over the saddle.", "rates": [{"celsius": 400, "log10_per_second": {"r²SCAN+rVV10": 9.6, "HSE06-D3(BJ)": 9.6, "rev-vdW-DF2": 9.5, "RPBE": 8.3}, "spread_in_decades": 0.1}, {"celsius": 600, "log10_per_second": {"r²SCAN+rVV10": 10.2, "HSE06-D3(BJ)": 10.3, "rev-vdW-DF2": 10.2, "RPBE": 9.3}, "spread_in_decades": 0.1}, {"celsius": 800, "log10_per_second": {"r²SCAN+rVV10": 10.7, "HSE06-D3(BJ)": 10.7, "rev-vdW-DF2": 10.7, "RPBE": 9.9}, "spread_in_decades": 0.0}, {"celsius": 1000, "log10_per_second": {"r²SCAN+rVV10": 11.0, "HSE06-D3(BJ)": 11.0, "rev-vdW-DF2": 10.9, "RPBE": 10.3}, "spread_in_decades": 0.1}]}, {"of": "Backwards from the path's end over the saddle.", "rates": [{"celsius": 400, "log10_per_second": {"r²SCAN+rVV10": 9.6, "HSE06-D3(BJ)": 9.8, "rev-vdW-DF2": 10.4, "RPBE": 10.2}, "spread_in_decades": 0.8}, {"celsius": 600, "log10_per_second": {"r²SCAN+rVV10": 10.5, "HSE06-D3(BJ)": 10.7, "rev-vdW-DF2": 11.1, "RPBE": 11.0}, "spread_in_decades": 0.6}, {"celsius": 800, "log10_per_second": {"r²SCAN+rVV10": 11.1, "HSE06-D3(BJ)": 11.2, "rev-vdW-DF2": 11.6, "RPBE": 11.5}, "spread_in_decades": 0.5}, {"celsius": 1000, "log10_per_second": {"r²SCAN+rVV10": 11.5, "HSE06-D3(BJ)": 11.6, "rev-vdW-DF2": 11.9, "RPBE": 11.8}, "spread_in_decades": 0.4}]}]}, "notes": ["This or another case's search met a form of the surface 0.07 eV below the one that it began from, and energies count from the lower. A state that doesn't share that form may be too high by about as much.", "HSE06-D3(BJ)'s exact exchange is on VASP's coarser grid (PRECFOCK = Fast). "], "states": {"about": "All of these are r²SCAN+rVV10's, unless a key names another method. An atom's number is its place in the cell, and a bonded neighbour is any atom within about 1.3 times the sum of the covalent radii, which at a saddle can be a mere contact. Energies count from the surface before the step, with any arriving gas far away. An imaginary wavenumber is from DFT's curvature along a direction that the optimiser's model gave, so its size is roughly a lower limit. A slab's gap and edges are those of the whole thin slab at its k-points, surface states and underside included, so they aren't the material's own. Those points omit Γ, so they can overstate even the slab's gap, and serve only to compare states. The dipole is the whole cell's, and is positive where its positive end is on top. Bader's charges are left out where their basins were doubtful, and on a slab with covalent bonds between like atoms, where their signs can mislead. Hirshfeld's are on another scale, and are usually several times smaller. ", "in_order": [{"state": "the surface before the step", "is": "a minimum", "energy_eV": 0.0, "lengths_Å": {"C150–Ge10": 4.2, "Al149–Ge7": 2.74, "Al149–C150": 1.96}, "bonded_neighbours_Å": {"Ge7": "Si19 2.43, Si23 2.43, Ge8 2.49, Al149 2.74", "Ge10": "Si26 2.37, Si22 2.37, Ge9 2.52", "Al149": "C150 1.96, C154 1.96, Ge11 2.56, Ge7 2.74", "C150": "H153 1.09, H152 1.10, H151 1.10, Al149 1.96"}, "hirshfeld_charges_e": {"Ge7": -0.05, "Ge10": 0.11, "Al149": 0.35, "C150": -0.27}, "gap_eV": {"r²SCAN+rVV10": 0.83, "HSE06-D3(BJ)": 1.22}, "band_edges_from_the_vacuum_eV": {"r²SCAN+rVV10": {"highest_filled": -5.17, "lowest_empty": -4.34}, "HSE06-D3(BJ)": {"highest_filled": -5.33, "lowest_empty": -4.11}}, "dipole_e_Å": 0.03}, {"state": "the path's start", "is": "a minimum", "energy_eV": 0.0, "lengths_Å": {"C150–Ge10": 4.08, "Al149–Ge7": 2.79, "Al149–C150": 1.96}}, {"state": "the saddle", "is": "a saddle", "energy_eV": 0.4, "lengths_Å": {"C150–Ge10": 2.32, "Al149–Ge7": 2.99, "Al149–C150": 2.19}, "angles_deg": {"Al149–C150–Ge10": 154, "C150–Al149–Ge7": 118}, "imaginary_wavenumber_per_cm": 299, "bonded_neighbours_Å": {"Ge7": "Si23 2.43, Si19 2.46, Ge8 2.53, Al149 2.99", "Ge10": "C150 2.32, Si22 2.38, Si26 2.40, Ge9 2.65", "Al149": "C154 1.94, C150 2.19, Ge11 2.47, Ge7 2.99", "C150": "H151 1.09, H152 1.09, H153 1.09, Al149 2.19, Ge10 2.32"}, "hirshfeld_charges_e": {"Ge7": -0.07, "Ge10": 0.1, "Al149": 0.4, "C150": -0.2}, "gap_eV": {"r²SCAN+rVV10": 0.84, "HSE06-D3(BJ)": 1.22}, "dipole_e_Å": 0.36}, {"state": "the path's end", "is": "a minimum", "energy_eV": -0.15, "lengths_Å": {"C150–Ge10": 1.97, "Al149–Ge7": 2.5, "Al149–C150": 4.07}, "bonded_neighbours_Å": {"Ge7": "Si19 2.41, Si23 2.45, Ge8 2.47, Al149 2.50", "Ge10": "C150 1.97, Si26 2.39, Si22 2.40, Ge9 2.57", "Al149": "C154 1.94, Ge11 2.48, Ge7 2.50, Si23 2.99", "C150": "H153 1.09, H151 1.09, H152 1.09, Ge10 1.97"}, "hirshfeld_charges_e": {"Ge7": -0.07, "Ge10": 0.08, "Al149": 0.37, "C150": -0.2}, "gap_eV": {"r²SCAN+rVV10": 0.54, "HSE06-D3(BJ)": 0.85}, "dipole_e_Å": 0.35}]}, "structures": {"about": "Positions in Å of the reacting groups and the atoms that hold them, with the vacuum along +z. The slab is periodic in its plane, so two bonded atoms may be printed a cell apart. The minima and saddles are r²SCAN+rVV10's.", "the path's start": "Ge7 8.18 3.98 15.25; Ge8 10.58 3.84 14.62; Ge9 0.53 7.68 15.41; Ge10 2.93 7.68 14.61; Ge11 8.29 7.63 15.14; Si19 7.71 2.06 13.84; Si22 3.78 5.63 13.77; Si23 7.82 5.79 13.66; Si26 3.78 9.73 13.79; Al149 7.58 6.06 17.01; C150 5.64 6.17 17.26; H151 5.42 7.12 17.76; H152 5.11 6.18 16.30; H153 5.23 5.36 17.86; C154 8.83 5.79 18.50", "the saddle": "Ge7 8.07 4.05 15.28; Ge8 10.52 3.86 14.67; Ge9 0.66 7.64 15.50; Ge10 3.24 7.60 14.87; Ge11 8.31 7.68 15.04; Si19 7.68 2.09 13.85; Si22 3.73 5.62 13.65; Si23 7.80 5.80 13.61; Si26 3.79 9.67 13.79; Al149 7.04 6.44 16.75; C150 5.01 7.12 16.29; H151 5.05 7.98 16.95; H152 5.45 7.21 15.30; H153 4.53 6.20 16.62; C154 7.18 6.01 18.64", "the path's end": "Ge7 8.31 3.92 15.09; Ge8 10.71 3.82 14.56; Ge9 0.58 7.69 15.41; Ge10 3.13 7.71 15.04; Ge11 8.30 7.60 15.07; Si19 7.71 1.97 13.80; Si22 3.74 5.74 13.82; Si23 7.80 5.77 13.57; Si26 3.71 9.67 13.80; Al149 7.49 5.78 16.55; C150 3.96 7.79 16.83; H151 3.59 8.68 17.35; H152 5.05 7.87 16.73; H153 3.71 6.90 17.40; C154 6.24 5.47 18.00"}, "notes_on_the_results": {"doubts": ["As relaxed, the surface differs from the surface as it was built and described: it has gained 1 Ge–Al bond."]}, "run_times": ["relaxations with the learned potential PET-MAD and D3(BJ) (157 atoms): 115 s on 8 vCPUs (AMD EPYC).", "r²SCAN+rVV10 relaxation in VASP, with the learned potential PET-MAD choosing the steps, 15 runs (157 to 159 atoms): 623 to 5,685 s each on 32 vCPUs (AMD EPYC, Intel Xeon).", "r²SCAN+rVV10 single point in VASP, after a rough start in RPBE, 18 runs (157 atoms): 1,216 to 8,784 s each on 32 vCPUs (AMD EPYC, Intel Xeon).", "search for the step's paths with the learned potential PET-MAD and D3(BJ) (157 atoms): 3,633 s on 16 vCPUs (AMD EPYC).", "r²SCAN+rVV10 search for saddles and their ends in VASP, with the learned potential PET-MAD choosing the steps, 2 runs (157 atoms): 16,796 to 19,401 s each on 32 vCPUs (AMD EPYC, Intel Xeon).", "rev-vdW-DF2 single point in VASP, after a rough start in RPBE, 5 runs (157 atoms): 1,115 to 1,971 s each on 16 vCPUs (AMD EPYC, Intel Xeon).", "RPBE single point in VASP, after a rough start in RPBE, 5 runs (157 atoms): 467 to 794 s each on 16 vCPUs (AMD EPYC, Intel Xeon).", "HSE06-D3(BJ) single point in VASP, after a rough start in RPBE, 6 runs (157 atoms): 1,536 to 12,738 s each on 32 vCPUs (AMD EPYC, Intel Xeon).", "rev-vdW-DF2 single point in VASP, after a rough start in RPBE (157 atoms): 1,118 s on 32 vCPUs (AMD EPYC).", "RPBE single point in VASP, after a rough start in RPBE (157 atoms): 562 s on 32 vCPUs (Intel Xeon).", "r²SCAN+rVV10 force constants by finite differences in VASP, 5 runs (157 atoms): 23,358 to 45,674 s each on 32 vCPUs (AMD EPYC).", "search for the lowest product with the learned potential PET-MAD and D3(BJ) (157 atoms): 448 s on 16 vCPUs (Intel Xeon)."]}